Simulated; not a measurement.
{"film": "amorphous HfO₂", "guest": "Ca", "charge": "+2", "method": "Plane-wave PAW DFT in our DFT code, at Γ, in fixed periodic cells with one added atom of the guest. Many starts were proposed by a learned potential, and r²SCAN found every structure here, with a cutoff of 330 eV, coarse grids and a held total spin. Energies are single points at those structures, with a free spin and the program's search for lower electronic states, in r²SCAN, r²SCAN+rVV10 and PBEsol at 570 eV, and in HSE06 and DD-PBE0 at 510 eV. (The cutoffs are smooth, and the program's warnings quote their upper ends, 10% higher.) Another method may prefer another site, spin or path than r²SCAN's. DD-PBE0 is PBE0 with 1/ε∞ of exact exchange, here 0.23. A full shell with a wide gap was tested for a magnetic state only in r²SCAN. There is no spin–orbit coupling, and no thermal or zero-point term. A cell's highest filled and lowest empty Kohn–Sham levels are given where they lie at the guest, shifted for its images, which can put them outside the gap.", "cells": "The film is modelled by 6 periodic cells, with no surface, which were chosen from 12 for a low energy and a wide gap. First the learned potential PET-MAD-S 1.6 quenched them from the melt at a median rate of about 70 K/ps, with springs to keep hot anions from pairing. r²SCAN, in an earlier build of our DFT code, then aged each by keeping whichever of over 100 local disturbances lowered it, and r²SCAN+rVV10 relaxed it to zero stress. This record uses 4 of them.", "check_against_measurements": "This film and charge haven't been checked. In the method's main check, which it missed, singly charged ions' barriers in SiO₂ and As₂Se₃ were about a quarter too low. Six looser comparisons were from 56% too low to 31% too high, and four disputed or doubtful measurements were missed by factors of 2 to 9.", "known_errors": "Cells' barriers scatter by a median 21% of their mean. A missed chain leaves a barrier too high, and a missed site too low. Searched twice as hard from another seed, 11 barriers under 2.8 eV moved by a mean of 7% (37% at worst). Higher ones are usually too high: 11 moved by a mean of 12% (39% at worst), mostly downwards. The RPA, at r²SCAN's structures, differed from 113 full shells' barriers by a mean of 4%, and VASP's r²SCAN from 14 barriers by 1%. In cells four times as large, 9 barriers at charge +1 moved by a mean of 1.4%, and 3 other saddles weren't found again. Real films have rarer and deeper traps, and other defects, than a few small cells do.", "film_alone": {"atoms_in_a_cell": {"Hf": 36, "O": 72}, "density_g_per_cm3": 9.71, "r²SCAN_permittivity_at_Γ_as_a_median_of_three_cells": {"static": 19.0, "optical": 4.43}, "gap_at_Γ_eV": {"r²SCAN": 4.46, "r²SCAN+rVV10": 4.43, "PBEsol": 3.91, "HSE06": 5.57, "DD-PBE0": 6.14}}, "definitions": "A cell's barrier is the highest top on the lowest chain of hops found that takes the guest from its lowest site to a site at least 10 Å away, and counts from the lowest site. The search, in r²SCAN, pulled the guest from the low sites in many directions, ran elastic bands between some of them, converged the saddles that mattered, and relaxed to both sides of each. The other methods were run only at the first site and r²SCAN's one or two highest tops, so they can miss their own highest. It's that atom's own barrier, with no field and no other defect. The charge is the whole cell's, and the barrier has no correction for its images. The film's strain energy is that of its atoms as they stand, with the guest taken away, over the untouched film. Its lasting change compares the last site with the first, each emptied and relaxed. Two of the film's atoms count as bonded up to 0.33 Å over their covalent radii's sum, unless both are Si, Ge, B or P and they share two or more N, O or C neighbours. A bond is listed as broken or made only if their distance also changes by over 0.5 Å, and a metal's contacts with metals, Si or Ge aren't listed.", "this_charge's_mean_energy_over_the_stablest_at_mid-gap_eV": {"r²SCAN": 0.0, "HSE06": 0.0}, "mean_barrier_eV": {"r²SCAN": 4.05, "r²SCAN+rVV10": 4.06, "PBEsol": 3.68, "HSE06": 4.05, "DD-PBE0": 4.06}, "methods_spread_percent_of_r²SCAN's": 9, "methods_agree_on_the_cells'_order": false, "rates": {"about": "log₁₀ of the rate a second of such a move, from each method's mean barrier, with an assumed prefactor of 10¹³ a second, no field, and the film and the charge unchanged. An error of 0.2 eV is 1.5 powers of ten at 400 °C.", "100 °C": {"r²SCAN": -41.7, "r²SCAN+rVV10": -41.8, "PBEsol": -36.7, "HSE06": -41.7, "DD-PBE0": -41.8, "r²SCAN's_slowest_and_fastest_cells": [-45.8, -37.4]}, "400 °C": {"r²SCAN": -17.3, "r²SCAN+rVV10": -17.4, "PBEsol": -14.6, "HSE06": -17.3, "DD-PBE0": -17.4, "r²SCAN's_slowest_and_fastest_cells": [-19.6, -14.9]}}, "by_cell": {"cell 1": {"search": "9 paths that a learned potential proposed, 422 pulls and 23 bands met 139 sites and 40 converged saddles, in 16,314 force calls, of which the last 4,725 gained little or nothing. It had gone on from a lower site that was found after it first ended.", "barrier_eV": {"r²SCAN": 3.89, "r²SCAN+rVV10": 3.89, "PBEsol": 3.41, "HSE06": 3.86, "DD-PBE0": 3.89}, "r²SCAN": {"lowest_site": {"film's_bonds_changed": {"broken": {"Hf–O": 10}, "made": {"Hf–O": 8}}, "neighbours_Å": "O 2.17, O 2.33, O 2.38, O 2.42, O 2.50, O 2.68, O 2.69", "guest's_Bader_charge_e": 1.57, "cell's_moment_μB": 0, "film's_strain_energy_eV": 2.18, "atoms_within_3.6_Å_of_the_guest_xyz": "O 1.60 -1.07 1.02; O 1.12 -0.69 -1.93; O -1.12 -1.71 1.21; O -2.29 0.78 0.02; O 0.39 1.98 -1.49; O -1.23 -1.90 -1.44; O 1.20 1.81 1.59; Hf -1.64 2.20 -1.20; Hf 0.53 -1.71 2.56; O -1.85 0.21 -2.53; O 3.17 0.49 -0.18; O -0.83 3.07 0.52; Hf 2.84 -1.41 -0.89; Hf -0.79 -3.33 -0.05; Hf -3.15 -1.09 -0.96; Hf 1.78 1.08 -2.83; Hf 1.22 3.30 -0.06"}, "highest_top": {"distance_from_the_lowest_site_Å": 2.6, "film's_bonds_changed_since_then": {"broken": {"Hf–O": 11}, "made": {"Hf–O": 14}}, "neighbours_Å": "O 2.01, O 2.14, O 2.18, O 2.62, O 2.65, O 2.67", "guest's_Bader_charge_e": 1.56, "cell's_moment_μB": 0, "film's_strain_energy_eV": 6.75, "atoms_within_3.6_Å_of_the_guest_xyz": "O -1.67 -0.40 1.05; O 2.10 0.35 0.23; O -0.15 1.48 -1.60; O -1.81 -0.87 -1.69; O 0.53 -1.75 1.92; O -0.66 2.48 0.72; Hf -1.01 0.36 -3.06; Hf 1.85 1.67 -2.09; Hf -1.45 -1.58 2.60; Hf 2.40 0.84 2.25; Hf -1.86 2.80 -0.80; Hf -3.28 -1.17 0.06; Hf 1.03 -3.35 0.51; O 1.05 -3.02 -1.59"}, "hops": [{"top_eV": 1.31, "neighbours_at_the_top_Å": "O 2.10, O 2.41, O 2.41, O 2.44, O 2.45, O 2.71, O 2.78", "next_site_eV": 0.59, "neighbours_there_Å": "O 2.23, O 2.27, O 2.31, O 2.38, O 2.38, O 2.55, O 2.87", "guest_moves_Å": 1.1, "film's_largest_move_Å": 3.0, "lesser_sites_passed": 3}, {"top_eV": 3.89, "neighbours_at_the_top_Å": "O 2.01, O 2.14, O 2.18, O 2.62, O 2.65, O 2.67", "next_site_eV": 2.41, "neighbours_there_Å": "O 2.14, O 2.18, O 2.28, O 2.35, O 2.38, O 2.49, O 2.81", "guest_moves_Å": 2.9, "film's_largest_move_Å": 3.0, "lesser_sites_passed": 1}, {"top_eV": 3.54, "neighbours_at_the_top_Å": "O 2.02, O 2.15, O 2.24, O 2.29, O 2.37", "next_site_eV": 0.42, "neighbours_there_Å": "O 2.16, O 2.23, O 2.32, O 2.35, O 2.40, O 2.41, O 2.77, O 2.95", "guest_moves_Å": 3.7, "film's_largest_move_Å": 3.1, "lesser_sites_passed": 2}, {"top_eV": 2.53, "neighbours_at_the_top_Å": "O 2.06, O 2.09, O 2.15, O 2.21, Hf 2.67, O 2.68, O 2.82, O 2.96", "next_site_eV": 1.6, "neighbours_there_Å": "O 2.17, O 2.21, O 2.22, O 2.24, O 2.27, O 2.67, O 2.78", "guest_moves_Å": 3.6, "film's_largest_move_Å": 1.2, "lesser_sites_passed": 1}, {"top_eV": 2.64, "neighbours_at_the_top_Å": "O 2.15, O 2.29, O 2.29, O 2.31, O 2.31, O 2.54, O 3.01", "next_site_eV": 2.08, "neighbours_there_Å": "O 2.17, O 2.24, O 2.35, O 2.37, O 2.39, O 2.51, O 2.78", "guest_moves_Å": 0.6, "film's_largest_move_Å": 1.8}, {"top_eV": 3.03, "neighbours_at_the_top_Å": "O 2.10, O 2.15, O 2.25, O 2.34, O 2.75, O 2.86", "next_site_eV": 2.86, "neighbours_there_Å": "O 2.11, O 2.20, O 2.38, O 2.45, O 2.52, O 2.60, O 2.77, O 2.90", "guest_moves_Å": 2.6, "film's_largest_move_Å": 0.7, "lesser_sites_passed": 1}], "film's_bonds_changed_at_the_end": {"broken": {"Hf–O": 15}, "made": {"Hf–O": 16}}, "lasting_change_in_the_film_eV": 3.72}}, "cell 2": {"search": "6 paths that a learned potential proposed, 198 pulls and 12 bands met 112 sites and 36 converged saddles, in 9,648 force calls, of which the last 5,161 gained little or nothing.", "barrier_eV": {"r²SCAN": 4.23, "r²SCAN+rVV10": 4.22, "PBEsol": 4.04, "HSE06": 4.35, "DD-PBE0": 4.33}, "r²SCAN": {"lowest_site": {"film's_bonds_changed": {"broken": {"Hf–O": 20}, "made": {"Hf–O": 21}}, "neighbours_Å": "O 2.21, O 2.24, O 2.30, O 2.38, O 2.48, O 2.57, O 2.79", "guest's_Bader_charge_e": 1.6, "cell's_moment_μB": 0, "film's_strain_energy_eV": 1.64, "atoms_within_3.6_Å_of_the_guest_xyz": "O 0.02 -1.86 1.19; O -1.94 0.60 -0.95; O 0.80 1.79 1.20; O -0.37 -1.75 -1.57; O 2.25 -1.03 0.11; O 1.62 0.46 -1.94; O -0.92 0.57 2.58; Hf 0.74 -0.99 -3.03; Hf 1.92 -1.59 2.13; Hf -0.74 2.59 2.15; Hf 3.42 0.60 -0.38; Hf -2.14 2.62 -0.93; O -2.69 1.85 1.36; Hf 0.55 -3.47 -0.56; O -3.22 -1.20 1.07"}, "highest_top": {"distance_from_the_lowest_site_Å": 10.0, "film's_bonds_changed_since_then": {"broken": {"Hf–O": 9}, "made": {"Hf–O": 12}}, "neighbours_Å": "O 2.10, O 2.17, O 2.19, O 2.21, O 2.67, Hf 2.84, O 2.87, O 2.96, O 3.00", "guest's_Bader_charge_e": 1.52, "cell's_moment_μB": 0, "film's_strain_energy_eV": 2.82, "atoms_within_3.6_Å_of_the_guest_xyz": "O -2.10 0.05 0.13; O -0.12 1.52 -1.55; O 2.06 -0.73 0.18; O 0.31 -0.20 2.18; O 1.74 1.82 0.86; Hf 2.19 1.26 -1.28; O 0.45 -2.43 -1.45; Hf 1.19 -1.97 1.71; Hf -2.15 1.18 -1.64; O -0.79 -2.59 1.21; O 1.69 -0.40 -2.45; O -1.61 -0.55 -2.66; Hf -2.63 -1.87 0.45; O -0.58 3.39 0.26; Hf 1.45 1.43 2.85; O -1.89 -2.82 -1.13"}, "hops": [{"top_eV": 2.88, "neighbours_at_the_top_Å": "O 2.17, O 2.18, O 2.46, O 2.48, O 2.63, O 2.92", "next_site_eV": 2.4, "neighbours_there_Å": "O 2.21, O 2.25, O 2.26, O 2.27, O 2.42, O 2.61, Hf 2.88", "guest_moves_Å": 2.3, "film's_largest_move_Å": 1.8, "lesser_sites_passed": 1}, {"top_eV": 2.77, "neighbours_at_the_top_Å": "O 2.18, O 2.25, O 2.26, O 2.26, O 2.48, O 2.52, Hf 2.86, O 2.95", "next_site_eV": 2.03, "neighbours_there_Å": "O 2.12, O 2.21, O 2.23, O 2.33, O 2.34, O 2.41", "guest_moves_Å": 0.3, "film's_largest_move_Å": 1.8, "lesser_sites_passed": 1}, {"top_eV": 2.42, "top_is": "the highest point of a pull or a band, as no saddle converged", "neighbours_at_the_top_Å": "O 2.04, O 2.17, O 2.23, O 2.28, O 2.30, O 2.64, Hf 2.86", "next_site_eV": 1.39, "neighbours_there_Å": "O 2.11, O 2.18, O 2.23, O 2.31, O 2.34, O 2.46, O 2.51, O 2.94", "guest_moves_Å": 1.2, "film's_largest_move_Å": 1.1}, {"top_eV": 3.4, "neighbours_at_the_top_Å": "O 2.17, O 2.24, O 2.27, O 2.33, O 2.45, O 2.71, O 2.71, O 2.94", "next_site_eV": 1.08, "neighbours_there_Å": "O 2.18, O 2.23, O 2.28, O 2.31, O 2.34, O 2.72, O 2.85", "guest_moves_Å": 7.4, "film's_largest_move_Å": 0.8, "lesser_sites_passed": 3}, {"top_eV": 1.98, "neighbours_at_the_top_Å": "O 2.04, O 2.11, O 2.24, O 2.34, O 2.37, O 2.98", "next_site_eV": 1.01, "neighbours_there_Å": "O 2.25, O 2.28, O 2.31, O 2.31, O 2.33, O 2.38, O 2.56", "guest_moves_Å": 2.7, "film's_largest_move_Å": 1.1, "lesser_sites_passed": 2}, {"top_eV": 4.23, "neighbours_at_the_top_Å": "O 2.10, O 2.17, O 2.19, O 2.21, O 2.67, Hf 2.84, O 2.87, O 2.96, O 3.00", "next_site_eV": 3.56, "neighbours_there_Å": "O 2.20, O 2.25, O 2.26, O 2.27, O 2.31, O 2.55, O 2.67, O 2.72, O 2.85", "guest_moves_Å": 3.2, "film's_largest_move_Å": 1.0}], "film's_bonds_changed_at_the_end": {"broken": {"Hf–O": 9}, "made": {"Hf–O": 13}}, "lasting_change_in_the_film_eV": -0.11}}, "cell 3": {"search": "5 paths that a learned potential proposed, 223 pulls and 13 bands met 67 sites and 27 converged saddles, in 8,626 force calls, of which the last 4,964 gained little or nothing.", "barrier_eV": {"r²SCAN": 3.73, "r²SCAN+rVV10": 3.75, "PBEsol": 3.39, "HSE06": 3.73, "DD-PBE0": 3.74}, "r²SCAN": {"lowest_site": {"film's_bonds_changed": "none", "neighbours_Å": "O 2.30, O 2.33, O 2.46, O 2.49, O 2.64, O 2.73, O 2.75", "guest's_Bader_charge_e": 1.62, "cell's_moment_μB": 0, "film's_strain_energy_eV": 1.78, "atoms_within_3.6_Å_of_the_guest_xyz": "O 0.80 -2.10 0.45; O -1.68 -1.13 1.16; O -1.71 -0.57 -1.68; O 0.72 0.75 -2.27; O 1.16 0.65 2.28; O 0.44 2.68 0.33; O -1.31 1.26 2.06; O 2.59 1.78 -0.52; Hf 1.01 2.58 -1.70; Hf 0.03 -2.19 2.49; Hf 2.28 2.14 1.46; Hf -3.04 -1.72 -0.22; Hf -2.68 1.34 -1.82; O -1.09 2.66 -2.09"}, "highest_top": {"distance_from_the_lowest_site_Å": 7.3, "film's_bonds_changed_since_then": {"broken": {"Hf–O": 4}, "made": {"Hf–O": 1}}, "neighbours_Å": "O 2.08, O 2.21, O 2.27, O 2.28, O 2.36, O 2.69, Hf 2.77", "guest's_Bader_charge_e": 1.53, "cell's_moment_μB": 0, "film's_strain_energy_eV": 3.73, "atoms_within_3.6_Å_of_the_guest_xyz": "O -0.89 -0.30 -1.86; O -1.96 0.23 1.00; O 2.02 -0.84 0.63; O 0.58 0.30 2.18; O 1.71 1.09 -1.20; O -0.50 -2.39 1.13; Hf 2.27 1.19 1.06; Hf 0.83 0.06 -2.90; O 0.44 3.05 0.20; O 1.59 -1.71 -2.05; Hf -2.44 -1.78 0.81; Hf 1.14 -1.81 2.37; O -1.87 2.74 -0.98; Hf -1.36 0.37 3.16; Hf -2.69 2.11 0.78"}, "hops": [{"top_eV": 0.39, "neighbours_at_the_top_Å": "O 2.30, O 2.34, O 2.48, O 2.52, O 2.65, O 2.66, O 2.74", "next_site_eV": 0.1, "neighbours_there_Å": "O 2.31, O 2.35, O 2.49, O 2.58, O 2.59, O 2.69, O 2.71, O 2.98", "guest_moves_Å": 0.1, "film's_largest_move_Å": 1.4, "lesser_sites_passed": 1}, {"top_eV": 3.53, "neighbours_at_the_top_Å": "O 2.12, O 2.13, O 2.27, O 2.56, O 2.77, O 2.86, O 2.99", "next_site_eV": 3.05, "neighbours_there_Å": "O 2.20, O 2.20, O 2.30, O 2.37, O 2.38, O 2.46, O 2.68", "guest_moves_Å": 6.7, "film's_largest_move_Å": 1.1}, {"top_eV": 3.23, "neighbours_at_the_top_Å": "O 2.20, O 2.22, O 2.25, O 2.31, O 2.33, O 2.41, O 2.79", "next_site_eV": 2.8, "neighbours_there_Å": "O 2.19, O 2.22, O 2.29, O 2.33, O 2.34, O 2.38, O 2.85, O 3.00", "guest_moves_Å": 0.2, "film's_largest_move_Å": 1.1}, {"top_eV": 3.73, "neighbours_at_the_top_Å": "O 2.08, O 2.21, O 2.27, O 2.28, O 2.36, O 2.69, Hf 2.77", "next_site_eV": 1.77, "neighbours_there_Å": "O 2.19, O 2.24, O 2.27, O 2.40, O 2.41, O 2.58, O 2.90", "guest_moves_Å": 4.8, "film's_largest_move_Å": 1.4, "lesser_sites_passed": 4}, {"top_eV": 2.75, "neighbours_at_the_top_Å": "O 2.25, O 2.31, O 2.32, O 2.33, O 2.37, O 2.39", "next_site_eV": 1.98, "neighbours_there_Å": "O 2.28, O 2.28, O 2.29, O 2.30, O 2.40, O 2.49", "guest_moves_Å": 0.6, "film's_largest_move_Å": 1.7}, {"top_eV": 2.39, "top_is": "the highest point of a pull or a band, as no saddle converged", "neighbours_at_the_top_Å": "O 2.15, O 2.22, O 2.25, O 2.39, O 2.44", "next_site_eV": 2.27, "neighbours_there_Å": "O 2.13, O 2.19, O 2.34, O 2.36, O 2.49, O 2.50", "guest_moves_Å": 1.8, "film's_largest_move_Å": 0.7}], "film's_bonds_changed_at_the_end": {"broken": {"Hf–O": 3}, "made": {"Hf–O": 3}}, "lasting_change_in_the_film_eV": 1.85}}, "cell 4": {"search": "9 paths that a learned potential proposed, 464 pulls and 12 bands met 168 sites and 42 converged saddles, in 17,281 force calls, of which the last 4,765 gained little or nothing. It had gone on from a lower site that was found after it first ended.", "barrier_eV": {"r²SCAN": 4.36, "r²SCAN+rVV10": 4.37, "PBEsol": 3.89, "HSE06": 4.27, "DD-PBE0": 4.29}, "r²SCAN": {"lowest_site": {"film's_bonds_changed": {"broken": {"Hf–O": 15}, "made": {"Hf–O": 16}}, "neighbours_Å": "O 2.21, O 2.24, O 2.37, O 2.53, O 2.54, O 2.81", "guest's_Bader_charge_e": 1.62, "cell's_moment_μB": 0, "film's_strain_energy_eV": 1.41, "atoms_within_3.6_Å_of_the_guest_xyz": "O 1.87 -0.25 -1.15; O -1.20 1.69 -0.83; O -1.02 -1.84 -1.10; O 1.32 2.15 0.17; O -0.77 -1.91 1.48; O 1.75 -1.03 1.95; O -1.27 0.34 2.81; Hf 0.99 -2.89 1.25; Hf -0.37 3.39 -0.11; Hf 2.86 1.62 -1.18; Hf -2.30 -2.71 0.23; Hf 0.96 0.17 3.44"}, "highest_top": {"distance_from_the_lowest_site_Å": 5.3, "film's_bonds_changed_since_then": {"broken": {"Hf–O": 19}, "made": {"Hf–O": 19}}, "neighbours_Å": "O 2.12, O 2.14, O 2.21, O 2.26, O 2.35, O 2.92", "guest's_Bader_charge_e": 1.51, "cell's_moment_μB": 0, "film's_strain_energy_eV": 3.44, "atoms_within_3.6_Å_of_the_guest_xyz": "O 1.05 -1.55 1.00; O 0.92 0.76 -1.78; O -1.79 -0.08 -1.29; O 1.73 1.25 0.75; O -1.40 0.44 1.83; O -1.40 -2.20 1.32; Hf -2.92 0.66 0.27; Hf -0.28 -1.13 2.77; Hf -0.92 1.66 -2.37; O -1.88 2.33 -0.55; Hf 2.74 -0.34 1.52; Hf 1.98 2.43 -0.79; Hf -0.05 -3.29 0.21; O -1.10 -2.74 -1.57; O 1.55 -0.17 3.23"}, "hops": [{"top_eV": 2.49, "neighbours_at_the_top_Å": "O 2.25, O 2.33, O 2.34, O 2.47, O 2.57, O 2.68, O 2.87", "next_site_eV": 1.36, "neighbours_there_Å": "O 2.22, O 2.35, O 2.39, O 2.44, O 2.47, O 2.50, O 2.94", "guest_moves_Å": 1.8, "film's_largest_move_Å": 1.9, "lesser_sites_passed": 2}, {"top_eV": 2.72, "neighbours_at_the_top_Å": "O 2.28, O 2.33, O 2.33, O 2.35, O 2.42, O 2.44", "next_site_eV": 2.07, "neighbours_there_Å": "O 2.24, O 2.32, O 2.33, O 2.37, O 2.39, O 2.40", "guest_moves_Å": 0.1, "film's_largest_move_Å": 1.8, "lesser_sites_passed": 1}, {"top_eV": 4.36, "neighbours_at_the_top_Å": "O 2.12, O 2.14, O 2.21, O 2.26, O 2.35, O 2.92", "next_site_eV": 2.26, "neighbours_there_Å": "O 2.17, O 2.20, O 2.26, O 2.28, O 2.34, O 2.69, O 2.71", "guest_moves_Å": 7.2, "film's_largest_move_Å": 1.4, "lesser_sites_passed": 4}, {"top_eV": 3.47, "neighbours_at_the_top_Å": "O 2.13, O 2.26, O 2.29, O 2.39, O 2.42, O 2.47, O 2.70, O 3.02", "next_site_eV": 1.05, "neighbours_there_Å": "O 2.22, O 2.31, O 2.35, O 2.41, O 2.57, O 2.70, O 2.85", "guest_moves_Å": 1.9, "film's_largest_move_Å": 2.2, "lesser_sites_passed": 3}, {"top_eV": 3.09, "neighbours_at_the_top_Å": "O 2.13, O 2.24, O 2.29, O 2.45, O 2.67, O 2.80, O 2.84, Hf 2.89", "next_site_eV": 1.94, "neighbours_there_Å": "O 2.28, O 2.32, O 2.33, O 2.37, O 2.38, O 2.43, Hf 2.83, O 2.95", "guest_moves_Å": 0.8, "film's_largest_move_Å": 2.5, "lesser_sites_passed": 3}, {"top_eV": 3.11, "neighbours_at_the_top_Å": "O 2.14, O 2.17, O 2.23, O 2.32, O 2.40, O 2.56", "next_site_eV": 2.33, "neighbours_there_Å": "O 2.17, O 2.26, O 2.27, O 2.39, O 2.52, O 2.71", "guest_moves_Å": 2.8, "film's_largest_move_Å": 1.6}], "film's_bonds_changed_at_the_end": {"broken": {"Hf–O": 19}, "made": {"Hf–O": 16}}, "lasting_change_in_the_film_eV": 0.05}}}, "doubts": ["Some of these results are doubtful; see the notes after them."], "notes_on_the_results": {"doubts": ["In cell 1 the guest leaves the film damaged, so a lower way probably exists, which may be a collective one.", "In cell 3 the guest leaves the film damaged, so a lower way probably exists, which may be a collective one.", "In cell 4 the guest leaves the film damaged, so a lower way probably exists, which may be a collective one."]}, "run_times": ["further relaxations at one charge, in r²SCAN at the searches' cutoff, in our DFT code, 4 runs (109 atoms): 53 to 100 s each on one H100.", "a stretch of the search for hops, in r²SCAN at the searches' cutoff, in our DFT code, 12 runs (109 atoms): 343 to 695 s each on one H100.", "searches for saddles and their ends with a learned potential, and not DFT, 12 runs (109 atoms): 312 to 941 s each on one shared H100.", "saddles from proposed paths, in r²SCAN at the searches' cutoff, in our DFT code, 6 runs (109 atoms): 74 to 173 s each on one H100.", "bands that could complete a lower chain, in r²SCAN at the searches' cutoff, in our DFT code, 5 runs (109 atoms): 19 to 42 s each on one H100.", "relaxations of the film with the guest taken out, in r²SCAN at the searches' cutoff, in our DFT code, 6 runs (108 atoms): 225 to 650 s each on 4 vCPUs (AMD EPYC, AMD EPYC 9755).", "single points in r²SCAN, with the search for lower states, in our DFT code, 18 runs (108 to 109 atoms): 104 to 958 s each on 8 vCPUs (AMD EPYC, AMD EPYC 9755, Intel Xeon).", "single points in r²SCAN, then r²SCAN+rVV10, then PBEsol, with the search for lower states, in our DFT code, 8 runs (109 atoms): 178 to 248 s each on 8 vCPUs (AMD EPYC, AMD EPYC 9755).", "single points in HSE06, then DD-PBE0, with the search for lower states, in our DFT code, 8 runs (109 atoms): 17 to 23 s each on one H100."]}